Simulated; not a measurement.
{"series": "Selective deposition: a molecule's loss from a layer of BuNH₂ [butylamine] on each surface, by H₂ [hydrogen]", "what_changes": "the surface", "about": "These values are gathered from the members' own records, and the series may have further members that aren't given here. A pair of members is compared in the methods that have both. The methods disagree on it if two put it in opposite orders, each by more than any stated margin, and it's otherwise too close to tell if one is within that margin. Signs are counted likewise. A percentage is null where the mean size is within the margin. Agreement between methods doesn't show that they're right.", "quantities": [{"quantity": "the energy of the fastest reaction's top, from the reactants, in eV", "methods_and_checks": ["Each member is the first loss from one small, full layer, of a molecule from its better-held half (or of the nearest pairs, for a disulfide). A molecule's going back as it came is left out of the losses by heat. Which sorts were searched depends on what lies near those molecules, such as a proton of the face's, so a difference between members may be their packings' doing. A lower path, or another reaction altogether, may exist. Plane-wave PAW DFT on slabs in the DFT code. Learned potentials proposed the structures, r²SCAN+rVV10 converged them, and any other method is a single point on those. Energies have no zero-point terms. The fastest of the searched reactions is taken for each member, by transition-state theory at 250 °C and 10 Pa, so its sort can change along the series. No rate can exceed the gas's collisions with a site. A star marks what is bound to the surface, and an amorphous face is one small patch, whose sites may not be typical. A product can fall back until its by-product leaves, or until a further step uses it up, which is assumed to take a second. An H atom that splits off an arriving molecule on a metal is assumed not to return. This method's transition states missed our check against measurements: r²SCAN+rVV10 put 18 of 19, mostly of small molecules on silicon and metals, lower against the gas than experiments do, and was off by 0.38 eV on average (76% of their mean size, or 3.7 decades in a rate at 250 °C), and rev-vdW-DF2 by 0.30 eV (59%). A second check judged r²SCAN+rVV10's mean errors by pass marks that we fixed beforehand. Its measurements are mostly of small molecules, and its desorptions mostly of weakly bound ones, near 200 K. The 55 free-energy barriers to desorption from metals were 22% off, mostly too high, which passes, but is no better than guessing one value for all (rev-vdW-DF2 was 30% off, mostly too low, and misses). Without Au and Ag r²SCAN+rVV10's error is 32%, which would miss. The 31 on bare oxides and graphite were 18% off, which passes (rev-vdW-DF2 was 29% off, and misses). The 20 prefactors of desorption were 1.5 decades off, mostly too high, which only just passes, but is no better than guessing one value for all. The 16 free-energy barriers to a first reaction on metals were 26% off, mostly too low, which misses (rev-vdW-DF2 was 26% off, mostly too low, and misses). The 14 free-energy barriers to a layer's decomposition on metals were 51% off, mostly too high, which misses, and is no better than guessing one value for all (rev-vdW-DF2 was 50% off, and misses). The worst was four times too high, in a perfect layer that left its fragments no free site, and 3 more layers gave no value. The 10 chances that a precursor reacts at a collision were 4.2 decades off, too high in 8, which misses, and is no better than guessing one value for all (rev-vdW-DF2 was 4.0 decades off, too high in 8, and misses). About half of those references are our estimates from the dose that saturates a face, whereas the calculation is for its best site. The 12 chances that H₂ or CH₄ reacts at a collision with a metal were 1.6 decades off, too high in 12, which passes (rev-vdW-DF2 was 1.0 decades off, too high in 10, and passes). The 43 full layers' densities were 27% off, which misses. On metals the outcome was right for 42 of 43 molecules that react on heating, and 18 of 27 that leave whole, which misses. Another 5 of its slowest cases hadn't ended. No rate was checked for a precursor of Mo, Ru or Hf, on a native oxide, or for any precursor on a layer. These are calculated steps on ideal slabs, and no forecast of whether or where a film grows, even where the methods agree. A rule that we built on such steps called 22 of 50 published cases of selective deposition rightly (44%), where always saying “no selectivity” gets 25."], "members": [{"member": "bare Cu(111)", "note": "C₄H₁₀N* + H₂ → BuNH₂ + H*. A stretch of its way has no located saddle, and a higher one may lie there. Its top has no imaginary vibration among the atoms that were moved, so it's very flat, or needs more of the face to move. Its saddle is very loose, or another motion's. An estimate of a top's vibrations is raised by 0.07 eV at 500 K, which is the median excess of the calculated ones in like losses. Its cell is the wider one.", "r²SCAN+rVV10": 0.69, "rev-vdW-DF2": 0.73, "optB88-vdW": 0.72}]}, {"quantity": "the fastest reaction's effective free-energy barrier G at 250 °C and 10 Pa, in eV, such that its rate for a site is (kT/h) exp(−G/kT)"}]}